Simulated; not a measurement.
{"formula": "Rb2Ce3S6", "space_group": "C2/m", "property": "magnetic ground state among collinear orders", "method": {"name": "r²SCAN+rVV10", "program": "dft", "known_error": "On compounds of Ce, Yb and the actinides in our tests, it told rightly whether a magnet has a net moment or is an antiferromagnet in 29 of 41, and gave moments to 30 of 43 that have no magnetic order. Its competing phases and elements may have used any of our builds. Put on one zero, their energies agreed within 0.13 meV per atom in nine of ten, but about one magnetic run in fifty ended in another state."}, "notes": ["The moments are spins alone, and a site's is that within a sphere whose radius is about 0.4 of its atom's shortest bond.", "A label such as Ce1 counts that element's sites, in the structure's order.", "The polarisation is averaged over about 0.1 eV.", "r²SCAN leaves the 4f electron of trivalent Ce at the Fermi level, which can make an insulator a metal. A partly filled 4f shell has several states in r²SCAN, and a calculation can end in one that is up to 0.1 eV per atom above the lowest.", "r²SCAN+rVV10 can give a metal moments that are too large, or that the real one lacks, and can choose the wrong order.", "The moment on Ce is the spin alone, without the orbital moment, which opposes the spin and is usually larger."], "caution": "Some of these results are doubtful; see the notes after them.", "structure": {"cell": {"a": 7.211, "b": 12.484, "c": 8.042, "beta": 107.3}, "sites": [["Rb", "4g", 0, 0.1672, 0], ["Ce", "2c", 0, 0, 0.5], ["Ce", "4h", 0, 0.3343, 0.5], ["S", "4i", 0.267, 0, 0.309], ["S", "8j", 0.2283, 0.1681, 0.6901]], "relaxed_in": "r²SCAN+rVV10", "starting_structure": "a calculated one from the Alexandria database"}, "values": {"magnetic_order": "ferromagnetic", "kind_of_order_is_decided_in_this_method": false, "net_moment_μB_per_formula_unit": 2.0, "magnetisation_T": 0.067, "site_moments_μB": {"Ce1": 0.7, "Ce2": 0.7, "S1": -0.03, "S2": -0.03}, "spin_polarisation_at_fermi_level_percent": 100, "whole_band_gap_of_the_insulating_spin_eV": 2.8, "list_of_orders": [{"order": "parallel spins", "energy_meV_per_magnetic_atom": 0}, {"order": "spins opposed in none of the Ce2–Ce2 pairs at 4.14 Å, none of the Ce1–Ce2 pairs at 4.17 Å and all of the Ce1–Ce1 pairs at 8.04 Å", "energy_meV_per_magnetic_atom": 0.0}, {"order": "spins opposed in none of the Ce2–Ce2 pairs at 4.14 Å, all of the Ce1–Ce2 pairs at 4.17 Å and none of the Ce1–Ce1 pairs at 8.04 Å", "energy_meV_per_magnetic_atom": 2.0}, {"order": "spins opposed in all of the Ce2–Ce2 pairs at 4.14 Å, none of the Ce1–Ce2 pairs at 4.17 Å and all of the Ce1–Ce1 pairs at 8.04 Å", "energy_meV_per_magnetic_atom": 2.2}]}, "ground_state": {"method": "r²SCAN+rVV10", "program": "dft", "energy_above_hull_meV_per_atom": 21}, "notes_on_the_results": {"notes": ["By their coarse meshes of k-points, the list's energies can be several meV off.", "The magnetic order is undecided, since the lowest states are too close to rank with confidence. One of them has opposed spins and no net moment, and the values are for another.", "This is the lowest state found from 15 collinear starts. The list's distances and energies, per Ce, are from rougher runs with fewer k-points, on the structure relaxed from parallel spins. With the full k-points, and relaxed only where that promised a gain, the best other state lies within 0.1 meV per Ce of it. The list leaves out further states, from +2.0 up.", "It is a half-metal, with its gap in the minority spin."]}}